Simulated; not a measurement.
{"formula": "NaUSiO5", "space_group": "C2/c", "property": "electric field gradients and quadrupole couplings", "method": {"name": "r²SCAN+U (U = 1 eV on uranium)", "program": "dft", "known_error": "In our tests on 74 crystals, none a known magnet or with a U, 83 quadrupole couplings lay typically 10% from the measured ones, but small ones can be far off, and in four salts with nearly degenerate d orbitals Fe's Mössbauer splittings were mostly 1.6 to 3 times too large."}, "notes": ["The gradients are for atoms at rest. Vzz is the tensor's principal value of largest size. A coupling is the size of eQVzz/h, for the isotope's tabulated quadrupole moment Q (Stone, IAEA, INDC(NDS)-0833, 2021). A site's number counts its element's sites in the structure's order.", "Spin–orbit coupling is left out, which can move the gradients at and beside U. In our tests it moved some heavy elements' by next to nothing, and Bi's in Bi₂Se₃ by over half.", "The gradients are those of the magnetic state, whose order, uneven filling of the orbitals or slight distortion can give a site a gradient or an asymmetry that the structure's symmetry forbids. Where it makes a site's atoms differ, the largest is given. An NQR line leaves out the hyperfine field of that order, which would split it.", "The remaining notes are on the crystal's structure and ground state.", "The ground state's moments on uranium are the spins alone, without the orbital moments that spin–orbit coupling brings. The real moments on uranium, and their order, may be quite different, or they may vanish.", "In our tests on UO₂, CeO₂ and CeF₃, the gap in r²SCAN+U was about 1 to 3 eV too narrow (against the measured gaps in Chen and Kaltsoyannis, J. Phys. Chem. C 126, 11426, 2022; Lukens et al., Chemical Science, 2023; and Itoh et al., Journal of Luminescence, 2009).", "With spin–orbit coupling a gap in r²SCAN+U is usually too narrow, so it needn't be nearer the real one than the gap without.", "r²SCAN+U can choose the wrong magnetic order, or give one to a crystal that really has none."], "caution": "Some of these results are doubtful; see the notes after them.", "structure": {"cell": {"a": 7.063, "b": 9.021, "c": 7.793, "beta": 114.61}, "sites": [["Na", "4e", 0, 0.3386, 0.25], ["U", "4a", 0, 0, 0], ["Si", "4e", 0, 0.678, 0.25], ["O", "4e", 0, 0.0857, 0.25], ["O", "8f", 0.0968, 0.2165, 0.635], ["O", "8f", 0.1768, 0.4326, 0.8965]], "relaxed_in": "r²SCAN+U (U = 1 eV on uranium)", "starting_structure": "a calculated one from the Alexandria database"}, "values": {"sites": {"Na": {"Vzz_1e21_V_per_m2": -1.68, "asymmetry": 0.82, "Vzz_axis": "along b (towards a neighbouring O)", "isotope": "23Na", "quadrupole_coupling_size_MHz": 4.23, "highest_NQR_line_MHz": 2.34}, "U": {"Vzz_1e21_V_per_m2": null}, "Si": {"Vzz_1e21_V_per_m2": -0.7, "asymmetry": 0.6}, "O1": {"Vzz_1e21_V_per_m2": 2.04, "asymmetry": 0.67, "isotope": "17O", "quadrupole_coupling_size_MHz": 1.27, "highest_NQR_line_MHz": 0.353}, "O2": {"Vzz_1e21_V_per_m2": 4.74, "asymmetry": 0.17, "isotope": "17O", "quadrupole_coupling_size_MHz": 2.93, "highest_NQR_line_MHz": 0.875}, "O3": {"Vzz_1e21_V_per_m2": 4.86, "asymmetry": 0.17, "isotope": "17O", "quadrupole_coupling_size_MHz": 3.01, "highest_NQR_line_MHz": 0.896}}}, "ground_state": {"method": "r²SCAN+U", "program": "dft", "energy_above_hull_meV_per_atom": 0, "magnetic_order": "antiferromagnetic"}, "notes_on_the_results": {"notes": ["In 10²¹ V/m², Vzz comes out as −16.6 (asymmetry 0.99) at U. That isn't given as a value, since the f shell may be partly filled, and this calculation can't be relied on for which of its orbitals are filled.", "Where the asymmetry is near 1, Vzz's sign and axis say little.", "The remaining notes are on the crystal's structure and ground state.", "The electrons with a U may settle in several states, and this is the lowest that a search found in this cell."]}, "run_times": {"this_property": ["r²SCAN+U single point with electric field gradients (16 atoms, 160 k-points, spin-polarised): 22 s on 16 vCPUs (AMD EPYC)."]}}